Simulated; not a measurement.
{"film": "amorphous Ga–Zn oxide (Ga:Zn = 2:1)", "atoms_in_a_cell": {"Ga": 48, "Zn": 24, "O": 96}, "method": "Plane-wave PAW calculations in our DFT code, on periodic amorphous cells of about 72 metal atoms, which a learned potential quenched and r²SCAN relaxed. The other methods are single points there, and the nuclei are at rest. DD-PBE0 has 1/ε∞ of exact exchange, and HISS is a double range-separated hybrid. DD-RSH-CAM has Thomas and Fermi's range here, counting the d shells, which isn't fitted to ε(q) as the published method's is. In the gaps that share is 0.313 and that range 1.29 Å⁻¹, while for ε∞ DD-PBE0's share is 1.11 over r²SCAN's ε∞ of the cell. The structures are from the one k-point (¼, ¼, ¼), and the levels and masses from a 2×2×2 mesh that includes Γ. Permittivities are by perturbation theory, with the field on a shifted 2×2×2 mesh. The middle of the smooth cutoff is at 540 eV, or 510 in the hybrids and 570 in TASK, and the ageing's trials were at 330.", "film's_making": "The film is modelled by 8 cubic, periodic and stoichiometric cells of 168 atoms, with no surface and no hydrogen of their own. A learned potential cooled each from a melt, at 10 K/ps from 1,900 to 700 K, at no pressure. r²SCAN relaxed the cells to zero pressure, though a cube keeps a shear stress of about 1 GPa, and aged them: it put a vacancy (neutral, and +2) or a proton at each O, or a hydride beside each metal atom, relaxed, undid that and relaxed again, and kept any form that was over 0.04 eV lower with no O–O or metal–metal bond. A wider search can still find lower ones. A sputtered or ALD film isn't made so, and its structure may differ.", "definitions": "The gap is from the highest filled level to the lowest empty one. The former is a localised tail state, so it isn't a Tauc gap. An edge's zero is the electrostatic potential within 0.5 Å of the O nuclei, less the free atom's, as a mean. It depends on the PAW datasets, so only changes between films in one method mean anything. Those aren't band offsets, since the zero moves with O's neighbours, as a core level does. The mass is the mean of three at the conduction band's minimum, with no carriers. The ions' part is harmonic and at fixed strain, and one soft mode can raise it greatly, so a film's is its cells' median. A metal atom is bonded to each O within 2.65 Å for In, 2.4 for Ga and 2.5 for Zn. The number of atoms that a state is spread over is the inverse of the sum of their shares' squares. Bragg strength is the mean of the three largest |⟨exp(ik·r)⟩|², and crystal-like atoms are counted by Steinhardt's q₆, each for the more ordered of the cations and the anions. A cell that passed 0.35 or 25% was dropped.", "known_errors": "In one cell of InGaZnO₄, Γ alone gave gaps within 0.05 eV (1.1%) of this mesh's in r²SCAN, TASK, HSE06, PBE0, DD-RSH-CAM and G₀W₀, and finer meshes raised r²SCAN's ε∞ by 0.4%. G₀W₀'s gap there, at Γ, was 21% wider from HSE06 than from r²SCAN. Before any ageing, eight cells of InGaZnO₄ that were three times as large had mean gaps at Γ 11 ± 4% narrower in r²SCAN and 7 ± 2% in HSE06 than eight of this size (with standard errors). So the gap isn't converged in size, probably since a larger cell holds a deeper tail state. In r²SCAN those cells were 1.3 ± 0.8% denser, and their mean bonds 0.1 to 0.2% longer. For ten cells drawn at random across the films, r²SCAN in VASP (at 600 eV, with its own PAW datasets) gave gaps at Γ 1.2 to 2.7% narrower than our DFT code's, and pressures of 0.8 to 1.1 GPa, which our DFT code's stiffnesses turn into 0.8 to 1.2% more volume. With harder datasets, at 750 eV and Γ alone, one of them had −0.6 GPa.", "lab_check": "Against measured films, r²SCAN's densities of InGaZnO₄, In₂O₃ and Ga₂O₃ were 2.3% off and the peaks of six bond lengths 0.9% (root mean squares), within our bars of 5 and 2%. Ten measured gaps, of eight compositions from In:Ga:Zn 1:0:1 to Ga₂O₃, were compared with the nearest of ours. On average HSE06's were 21% too narrow, which misses our bar of 15%, r²SCAN's 56%, TASK's 25% and those of G₀W₀ on r²SCAN 6%, while HISS's were 8% too wide, DD-PBE0's 9% and DD-RSH-CAM's 34%. A measured gap is an extrapolated onset, which leaves out the tail states that set these. HSE06's changes with composition were off by 18% of the measured changes (0.14 eV), within our bar of 50%. With no bar set, for InGaZnO₄ and Ga₂O₃ the root of DD-PBE0's ε∞ was 3 to 5% under the refractive index at 620 to 980 nm, and that ε∞ with the ions' part was 1 and 10% over the static permittivity. The masses and edges weren't checked.", "cell": 5, "structure_in_r²SCAN": {"cube's_side_Å": 12.7882, "positions_Å": ["Ga 7.666 9.628 11.411", "Ga 1.367 6.123 4.054", "Ga 7.012 1.386 2.227", "Ga 2.623 8.055 10.055", "Ga 3.243 3.489 11.105", "Ga 12.646 9.937 5.120", "Ga 12.678 9.533 8.081", "Ga 4.033 6.842 2.860", "Ga 4.325 11.836 1.338", "Ga 9.917 6.415 8.266", "Ga 9.601 5.828 1.734", "Ga 10.273 9.959 9.633", "Ga 9.726 7.023 11.476", "Ga 8.183 1.520 5.181", "Ga 0.779 12.669 6.993", "Ga 5.555 11.152 7.031", "Ga 0.041 12.714 0.953", "Ga 4.600 6.012 12.052", "Ga 8.915 11.547 4.393", "Ga 4.318 5.369 8.880", "Ga 10.344 12.321 7.230", "Ga 7.706 8.651 8.188", "Ga 11.039 2.443 5.593", "Ga 1.858 12.055 3.834", "Ga 3.974 1.793 2.289", "Ga 11.870 0.060 4.093", "Ga 6.900 7.170 3.917", "Ga 2.346 7.678 0.176", "Ga 7.571 11.027 1.606", "Ga 12.397 5.099 6.421", "Ga 9.486 3.357 2.846", "Ga 8.401 3.405 7.958", "Ga 0.020 5.677 12.018", "Ga 0.403 5.277 9.013", "Ga 9.335 5.264 5.459", "Ga 3.537 0.364 8.791", "Ga 3.114 1.655 5.433", "Ga 9.220 1.201 9.904", "Ga 0.158 2.428 11.239", "Ga 11.743 2.259 8.542", "Ga 11.899 3.129 1.133", "Ga 10.392 10.198 12.697", "Ga 4.543 10.882 10.831", "Ga 5.899 1.372 7.133", "Ga 2.750 10.182 8.043", "Ga 5.659 3.449 0.192", "Ga 4.584 9.033 5.227", "Ga 11.312 7.373 4.262", "Zn 7.121 6.973 0.613", "Zn 9.333 8.774 2.450", "Zn 5.135 9.091 0.546", "Zn 2.016 4.704 1.234", "Zn 7.436 11.889 9.290", "Zn 3.087 4.994 6.237", "Zn 1.904 7.565 6.927", "Zn 2.643 0.515 11.957", "Zn 9.965 0.291 1.605", "Zn 6.313 6.268 6.520", "Zn 7.172 5.682 9.704", "Zn 2.510 9.544 2.845", "Zn 10.137 9.415 6.448", "Zn 12.591 8.076 10.736", "Zn 1.809 10.332 12.504", "Zn 12.592 8.107 1.576", "Zn 11.240 12.754 11.429", "Zn 6.368 4.561 2.538", "Zn 6.056 2.381 9.951", "Zn 5.532 12.431 4.390", "Zn 0.907 3.009 3.764", "Zn 7.830 0.967 12.258", "Zn 4.895 8.259 8.259", "Zn 2.029 2.922 8.184", "O 6.058 7.948 5.392", "O 7.927 2.322 3.505", "O 0.995 6.446 0.598", "O 11.533 8.592 9.298", "O 4.865 1.101 5.628", "O 4.795 1.725 8.550", "O 7.995 0.044 1.397", "O 12.276 11.744 5.542", "O 0.780 3.439 1.908", "O 11.490 6.933 11.900", "O 3.246 11.460 2.782", "O 0.315 3.423 9.301", "O 3.517 7.386 11.532", "O 6.627 12.509 7.578", "O 9.045 6.312 9.911", "O 4.918 2.770 11.467", "O 5.405 0.602 2.714", "O 7.456 7.847 2.326", "O 11.030 10.864 11.049", "O 5.523 5.990 3.430", "O 3.904 8.526 3.612", "O 3.530 8.999 6.772", "O 2.739 1.958 3.614", "O 10.240 12.431 3.464", "O 11.614 5.819 8.197", "O 4.083 7.481 1.100", "O 1.247 12.081 12.553", "O 0.902 6.225 10.460", "O 11.923 0.683 7.466", "O 10.476 2.094 1.944", "O 1.940 0.971 8.124", "O 3.862 10.579 12.597", "O 7.741 6.010 5.111", "O 3.240 4.724 12.482", "O 1.520 8.672 8.643", "O 8.503 10.540 0.100", "O 2.582 6.627 5.345", "O 0.434 4.694 4.744", "O 9.313 11.132 6.109", "O 3.718 0.716 0.785", "O 11.044 10.586 7.927", "O 8.256 4.707 2.409", "O 9.358 12.505 8.822", "O 7.174 3.788 9.216", "O 9.264 7.985 7.420", "O 6.382 10.928 10.787", "O 1.227 5.523 7.373", "O 2.594 3.139 6.321", "O 0.150 7.389 3.418", "O 8.400 10.348 3.096", "O 7.055 2.326 0.607", "O 7.476 12.714 4.588", "O 10.873 4.553 1.915", "O 3.919 11.638 7.787", "O 1.573 9.038 1.260", "O 6.668 7.114 8.357", "O 9.967 7.041 3.072", "O 1.340 10.294 4.165", "O 5.190 10.794 5.271", "O 6.515 8.362 12.158", "O 5.358 5.529 10.411", "O 0.411 12.622 2.767", "O 0.151 8.684 6.434", "O 1.987 2.197 11.302", "O 3.749 9.633 9.668", "O 9.858 3.641 4.711", "O 3.684 12.496 10.502", "O 9.832 2.551 8.791", "O 7.360 0.962 10.305", "O 9.636 1.025 11.671", "O 11.162 11.906 0.630", "O 12.462 1.542 0.143", "O 9.463 8.826 11.389", "O 10.979 6.154 5.599", "O 4.926 3.323 1.919", "O 4.853 5.155 7.132", "O 3.079 4.087 9.381", "O 1.434 8.764 11.447", "O 8.385 9.904 9.420", "O 10.923 9.024 1.234", "O 8.891 6.337 0.145", "O 2.622 5.687 2.788", "O 11.790 3.388 6.931", "O 1.104 11.040 7.832", "O 11.945 1.311 10.188", "O 3.495 7.012 8.734", "O 9.813 1.105 5.952", "O 10.978 9.161 4.663", "O 12.306 1.801 4.475", "O 12.298 3.953 12.146", "O 1.972 0.151 5.471", "O 7.396 2.406 6.653", "O 6.203 9.635 7.797", "O 5.983 5.318 0.328", "O 5.790 10.714 1.526", "O 9.029 5.004 7.288"], "greatest_shear_stress_from_being_held_cubic_GPa": 1.4}, "network_in_r²SCAN": {"percent_of_atoms_by_their_number_of_bonds": {"Ga": {"4": 69, "5": 31}, "Zn": {"4": 83, "5": 12, "6": 4}, "O": {"3": 79, "4": 21}}, "bonds'_quartiles_Å": {"Ga–O": [1.84, 1.866, 1.906], "Zn–O": [1.937, 1.974, 2.067]}, "percent_of_linked_polyhedra_that_share": {"a corner": 88, "an edge": 12, "a face": 0}, "radius_of_a_cell's_widest_void_to_the_nuclei_Å": 2.9, "Bragg_strength": 0.24, "percent_of_crystal-like_atoms": 12, "mean_Bader_charges_e": {"Ga": 1.96, "Zn": 1.33, "O": -1.31}}, "edge_states_in_HSE06": {"highest_filled": {"atoms_that_it_is_spread_over": 7, "percent_on": {"Ga": 2, "Zn": 15, "O": 82}}, "lowest_empty": {"atoms_that_it_is_spread_over": 157, "percent_on": {"Ga": 31, "Zn": 18, "O": 51}}}, "values": {"gap, in eV": {"r²SCAN": 2.04, "TASK": 3.18, "HSE06": 3.27, "HISS": 4.23, "DD-PBE0": 4.62, "DD-RSH-CAM": 5.44, "G₀W₀ on r²SCAN": 4.04}, "valence edge against a reference at the O atoms, in eV": {"r²SCAN": -10.1, "TASK": -10.58, "HSE06": -10.97, "HISS": -11.99, "DD-PBE0": -11.85, "DD-RSH-CAM": -12.68}, "conduction edge against a reference at the O atoms, in eV": {"r²SCAN": -8.06, "TASK": -7.41, "HSE06": -7.7, "HISS": -7.76, "DD-PBE0": -7.24, "DD-RSH-CAM": -7.23}, "electron's effective mass, in m₀": {"r²SCAN": 0.281, "TASK": 0.333, "HSE06": 0.301}, "optical permittivity ε∞": {"r²SCAN": 3.56, "DD-PBE0": 3.21}, "ions' part of the static permittivity": {"r²SCAN": 6.8}, "density, in g/cm³": {"r²SCAN": 5.12}, "mean Ga–O bond, in Å": {"r²SCAN": 1.886}, "mean Zn–O bond, in Å": {"r²SCAN": 2.014}, "mean number of bonds of Ga": {"r²SCAN": 4.31}, "mean number of bonds of Zn": {"r²SCAN": 4.21}, "mean number of bonds of O": {"r²SCAN": 3.21}}, "ageing_in_r²SCAN": {"trials": 360, "of_which_lowered_the_cell": 0, "lower_forms_taken": 0, "each_cell's_fall_in_energy_eV": [0.0], "like_trials_afterwards_at_random_sites": 24, "falls_of_over_0.04_eV_in_those": []}, "note_on_the_runs": "A run of the ageing, or of its test, holds dozens to hundreds of relaxations, of which only the longest gives the steps and atoms below. A figure in a warning there is one run's.", "run_times": ["anneals by molecular dynamics, and relaxations with a learned potential, and not DFT, 7 runs (168 atoms): 103 to 1,200 s each on one shared H100.", "r²SCAN relaxation of the atoms and the volume, in our DFT code (168 atoms): 58 s on 16 vCPUs (AMD EPYC).", "r²SCAN relaxations that age the cell, in our DFT code (167 atoms): 1,053 s on one H200.", "permittivities by perturbation theory, in r²SCAN and then DD-PBE0, in our DFT code (168 atoms): 156 s on one H200.", "single points in r²SCAN, TASK, HSE06, HISS, DD-PBE0, DD-RSH-CAM, with the search for lower states, in our DFT code (168 atoms): 177 s on one H200.", "G₀W₀ on r²SCAN, in our DFT code (168 atoms): 39 s on one H200.", "effective masses by perturbation theory, in r²SCAN, TASK and HSE06, in our DFT code (168 atoms): 24 s on one H200.", "r²SCAN relaxations that test the cell's ageing, in our DFT code (167 atoms): 87 s on one H200."]}